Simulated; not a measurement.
{"formula": "Ra2BiTaO6", "space_group": "C2/m", "property": "spin–orbit splittings at the band edges", "method": {"name": "r²SCAN with spin–orbit coupling", "program": "dft", "known_error": "In our tests on 11 semiconductors with no atom heavier than tellurium, r²SCAN's split-off energies were typically 5% under the measured ones (in Carrier and Wei, arXiv:cond-mat/0403409), while its gaps are usually too narrow, and its spin splittings have had only one test against measurement (Sakano et al., arXiv:1205.3005)."}, "notes": ["The bands, and so the gap, were made self-consistent with spin–orbit coupling, with no atom moved.", "The crystal has an inversion, which with time reversal keeps every level twofold, so no band's spins are split.", "Coordinates of k are in the reciprocal axes of the conventional cell.", "The remaining notes are on the crystal's structure and ground state.", "Nearly all the compounds of Ra from which the hull is built are copies of like elements' compounds, so a missing competing phase is likelier than usual.", "With spin–orbit coupling a gap in r²SCAN is usually too narrow, so it needn't be nearer the real one than the gap without."], "structure": {"cell": {"a": 10.621, "b": 6.13, "c": 6.142, "beta": 125.31}, "sites": [["Ra", "4i", 0.2499, 0, 0.7496], ["Bi", "2a", 0, 0, 0], ["Ta", "2d", 0, 0.5, 0.5], ["O", "4i", 0.2702, 0, 0.2466], ["O", "8j", 0.012, 0.2698, 0.2826]], "relaxed_in": "r²SCAN", "starting_structure": "a guess, made by putting other elements into another crystal's structure, with its cell estimated from like compounds, by learned potentials and a fit to DFT's volumes"}, "values": {"r²SCAN_gap_without_the_coupling_eV": 3.09, "r²SCAN_gap_with_the_coupling_eV": 2.36, "valence_top_at": "zone-boundary point k = (0.5, 0.5, 0)", "conduction_bottom_at": "zone-boundary point k = (1, 0, −0.5)", "valence_spin_splitting_meV": 0, "valence_spin_splitting_coefficient_α_eV_Å": 0, "conduction_spin_splitting_meV": 0, "conduction_spin_splitting_coefficient_α_eV_Å": 0}, "ground_state": {"method": "r²SCAN", "program": "dft", "energy_above_hull_meV_per_atom": 0, "magnetic_order": "none"}, "notes_on_the_results": {"notes": ["Without the coupling, the conduction edge at the zone-boundary point k = (0, 0, 0.5) has three levels within 519 meV. With it, the second pair of levels there lies 1.08 eV higher than the first, and the third 1.30 eV higher. The closest fit to one threefold level has a split-off energy of 1.13 eV. That doesn't count as a value, since levels so far apart may be unrelated, and fit by chance.", "Without the coupling, the valence edge isn't a threefold level that lies clear of the other bands, so it gets no split-off energy.", "The remaining notes are on the crystal's structure and ground state.", "Without spin–orbit coupling, a wide gap in r²SCAN of an oxide of Bi is typically within about 10% of the measured edge of absorption."]}, "run_times": {"this_property": ["r²SCAN+SOC single point with band energies (10 atoms, 60 k-points, with a search for the band edges over many further k-points): 1.8 min on 16 vCPUs (AMD EPYC)."]}}